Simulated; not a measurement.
{"material": "amorphous Ge₃₁Ga₁₁Se₄₈Te₁₀", "nominal_atomic_percent": {"Ga": 11.0, "Ge": 31.0, "Se": 48.0, "Te": 10.0}, "how_its_cells_were_made": "A learned potential (a NEP) cooled 6 melts of about 100 atoms (starting temperature 1200 K) at 0.7 K/ps, under 0.3 GPa, and another, PET-MAD, annealed them. VASP, in r²SCAN+rVV10 without spin, then relaxed each glass's atoms and volume at 0 K. The melts were cooled under a load, which was chosen to bring six trial glasses near their measured densities. So fast a quench leaves more disorder than a real glass has, and the composition may really crystallise or unmix.", "cell": "Number 1 of 6. One cell's values scatter about the glass's.", "atoms_in_the_cell": {"Ga": 10, "Ge": 30, "Se": 47, "Te": 10}, "structure": {"method": "A learned potential's quench, last relaxed in r²SCAN+rVV10 by our DFT code.", "cubic_cell_side_angstrom": 14.049, "positions_angstrom": {"Ga": [[0.62, 8.21, 0.37], [1.65, 6.51, 12.02], [11.75, 11.39, 6.73], [12.64, 7.63, 11.29], [9.72, 5.12, 11.03], [5.98, 10.5, 8.67], [5.51, 3.97, 2.04], [13.46, 8.64, 6.3], [2.13, 2.08, 0.93], [8.33, 10.48, 1.45]], "Ge": [[9.33, 9.2, 7.48], [9.35, 7.42, 3.34], [5.08, 0.35, 7.93], [3.77, 9.07, 11.74], [11.33, 0.91, 7.76], [10.91, 0.77, 1.48], [0.19, 3.53, 6.99], [7.12, 3.04, 9.51], [6.11, 9.56, 4.94], [13.76, 2.54, 13.19], [8.92, 7.63, 13.28], [11.23, 0.12, 4.43], [3.1, 11.48, 2.41], [9.67, 8.05, 9.69], [5.63, 10.6, 12.64], [1.59, 9.02, 3.67], [9.04, 3.9, 0.65], [3.2, 4.2, 4.8], [3.6, 0.76, 3.34], [3.71, 11.07, 6.14], [10.44, 8.15, 5.47], [2.65, 12.15, 9.08], [9.6, 3.68, 4.57], [6.58, 5.3, 5.25], [1.15, 3.85, 9.97], [0.62, 13.12, 0.66], [8.35, 12.72, 0.11], [6.82, 13.58, 11.02], [1.48, 10.16, 11.73], [8.64, 2.06, 12.63]], "Se": [[4.5, 5.39, 6.44], [3.6, 9.94, 8.67], [3.57, 5.21, 2.7], [9.28, 13.67, 12.1], [1.29, 0.7, 2.81], [1.77, 8.39, 5.91], [11.92, 2.1, 3.16], [0.97, 11.36, 3.46], [2.95, 7.68, 13.71], [12.18, 6.64, 5.98], [11.4, 6.29, 9.62], [2.91, 12.33, 0.26], [6.95, 8.67, 7.28], [4.53, 1.75, 1.31], [4.71, 12.74, 3.68], [2.87, 4.58, 11.37], [12.84, 13.54, 6.12], [0.76, 12.03, 10.49], [3.75, 9.21, 2.62], [11.91, 3.14, 6.77], [1.48, 0.92, 12.93], [10.41, 5.46, 13.29], [6.57, 9.24, 0.33], [0.84, 4.2, 4.8], [11.73, 1.26, 13.33], [0.8, 8.14, 10.33], [2.08, 12.81, 6.92], [13.92, 10.28, 13.5], [0.64, 5.47, 8.32], [8.49, 0.7, 1.49], [9.54, 2.84, 10.33], [7.47, 0.73, 8.64], [0.68, 3.93, 0.8], [7.21, 10.55, 10.71], [4.08, 13.65, 10.19], [13.53, 6.4, 13.17], [12.85, 9.91, 8.23], [6.91, 3.32, 3.95], [10.36, 5.37, 2.81], [10.1, 8.73, 1.42], [5.99, 12.85, 13.57], [13.11, 3.45, 11.1], [5.93, 12.22, 6.99], [3.94, 1.97, 5.31], [9.46, 11.56, 7.44], [0.17, 7.53, 2.58], [11.42, 12.71, 2.47]], "Te": [[8.16, 11.05, 3.97], [10.74, 9.38, 11.74], [9.2, 0.6, 5.98], [8.7, 5.31, 6.67], [1.59, 1.83, 8.41], [12.0, 10.06, 4.46], [6.7, 7.26, 3.43], [6.03, 2.07, 11.9], [7.63, 6.61, 10.49], [6.73, 5.12, 0.1]]}}, "density": {"method": "The volume that VASP's r²SCAN+rVV10 gave after the learned potential's quench.", "known_error": "It was about 4% under the measured density in 32 chalcogenide glasses and films.", "g_per_cm3": 4.71}, "thermal_conductivity": {"method": "Calculated by the harmonic theory of Allen and Feldman, in r²SCAN+rVV10 without spin, by our plane-wave PAW DFT code. That relaxed the cell's atoms again at its volume, to 0.003 eV/Å, and found its force constants by perturbation theory, at 420 eV and Γ. They were interpolated to 4×4×4 wavevectors, with the long-ranged forces of the Born charges. A mode's diffusivity sums its couplings to the others by the heat flux, and we gave that sum's delta function a Gaussian's standard deviation of 0.43 meV, which is four spacings of the lower half of the modes. The modes have Bose–Einstein statistics, and the structure is frozen at every temperature. Anharmonicity, the long free paths of sound waves, any electrons' heat and a film's interfaces are left out.", "known_error": "It usually reads low, and it failed its check on changes. For about 35 chalcogenide glasses and films at room temperature, it gave a median of about 0.75 of the measured value, and 0.6 to 1.15 for eight in ten. Most bulk selenides read about 0.7, as did Ge₂Sb₂Te₅, the best-measured film, while one laboratory's films and two Te-rich glasses mostly read high. It followed the changes among bulk Ge–Ga–Se glasses, but among like tellurides it did worse than assuming none. Other temperatures are unchecked, and many such glasses soften or crystallise below 600 K.", "at_300_k_w_per_m_k": 0.162, "along_x_y_and_z_at_300_k_w_per_m_k": [0.153, 0.172, 0.162], "by_temperature_w_per_m_k": {"100 K": 0.143, "150 K": 0.154, "200 K": 0.158, "250 K": 0.161, "300 K": 0.162, "400 K": 0.164, "500 K": 0.164, "600 K": 0.165}}, "dielectric_response": {"method": "Perturbation theory in r²SCAN+rVV10 by our DFT code, on one shifted k-point, with the ions' part from the harmonic modes at Γ. One soft mode can dominate that part in a cell.", "known_error": "These weren't checked against measurements, and defect levels in a quenched cell's gap can inflate them. In 99 chalcogenide cells the electronic constant was a median 6% above that of a method in VASP, and the static one 9%.", "electronic_dielectric_constant": 9.0, "static_dielectric_constant": 15.2, "mean_born_charges_e": {"Ga": 2.4, "Ge": 2.25, "Se": -1.68, "Te": -1.23}}, "run_times": ["r²SCAN+rVV10 relaxation, perturbation theory with a field and Allen–Feldman sums in our DFT code (97 atoms): 3,198 s on 16 vCPUs (AMD EPYC)."]}